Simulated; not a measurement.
{"formula": "ScOF", "space_group": "Pbca", "property": "band gap", "method": {"name": "HSE06, without phonons or spin–orbit coupling, but for the values that name the coupling", "program": "dft"}, "notes": ["HSE06's band edges were sought on its k-mesh, at points where the ground state's bands lie at or near their edges, and where its own levels pointed to a narrower gap. So a place that symmetry doesn't fix is usually taken from those bands, and is only rough.", "Coordinates of k are in the reciprocal axes of the conventional cell."], "caution": "The crystal's structure or ground state is in some doubt; see the notes after the results.", "structure": {"cell": {"a": 5.309, "b": 10.119, "c": 10.003}, "sites": [["Sc", "8c", 0.1366, 0.0353, 0.1381], ["Sc", "8c", 0.1552, 0.236, 0.3905], ["O", "8c", 0.0911, 0.6267, 0.5062], ["O", "8c", 0.0997, 0.6532, 0.243], ["F", "8c", 0.103, 0.6192, 0.9911], ["F", "8c", 0.1409, 0.0949, 0.7635]], "relaxed_in": "r²SCAN", "starting_structure": "a calculated one from the Open Quantum Materials Database"}, "values": {"band_gap_eV": 6.53, "gap_type": "indirect, but nearly direct", "valence_top_at": "Γ", "conduction_bottom_at": "near k = (0, 0.39, 0)", "least_direct_gap_eV": 6.55, "least_direct_gap_at": "near k = (0, 0.26, 0)", "band_gap_with_spin_orbit_eV": 6.53}, "ground_state": {"method": "r²SCAN", "program": "dft", "energy_above_hull_meV_per_atom": 27, "band_gap_eV": 5.16, "magnetic_order": "none"}, "notes_on_the_results": {"notes": ["At their nearest, the two edges' k-points lie 0.24 Å⁻¹ apart.", "Spin–orbit coupling doesn't change the gap in r²SCAN on this structure, and so is taken not to change HSE06's.", "The remaining notes are on the crystal's structure and ground state.", "The crystal lies 27 meV per atom above another structure of this formula, one from the Materials Project in space group P2_1/c."], "on_the_method": {"known_error": "In our tests on 19 crystals other than halides to which it gave over 6 eV, HSE06 missed the measured gap, mostly an edge of absorption, by 0.65 eV on average, and was usually too narrow."}}, "run_times": {"this_property": ["HSE06 single point with band energies (48 atoms, 12 k-points, bands at 7 k-points): 61 s on 16 vCPUs (Intel Xeon).", "r²SCAN+SOC single point with band energies (48 atoms, 24 k-points, with a search for the band edges over many further k-points): 1.8 min on 16 vCPUs (Intel Xeon).", "Together these used 45 vCPU-minutes.", "Of these, the runs added for a study of the band edges with spin–orbit coupling (methods run: r²SCAN+SOC) used 29 vCPU-minutes.", "A calculation may also rest on runs that weren't added for it."]}}